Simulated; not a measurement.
{"formula": "HgGa2Se2", "space_group": "R-3m", "property": "relaxed structure and formation energy", "method": {"name": "r²SCAN+rVV10", "program": "our DFT code", "known_error": "On layered crystals in our tests, it missed measured formation enthalpies by 0.08 eV per atom and volumes by 1.9% on average. Its competing phases and elements may have used any of our builds. Put on one zero, their energies agreed within 0.13 meV per atom in nine of ten, but about one magnetic run in fifty ended in another state."}, "notes": ["A learned potential took the relaxation's first steps, and DFT finished it. No distortion of lower symmetry was looked for, except any that an order of spins or orbitals brings, so the crystal may be unstable against one.", "The values with spin–orbit coupling rest on a further run, with no atom moved. All the others leave it out. In our tests on six compounds, our DFT code and VASP differed by 0.01 eV per atom on average in the coupling's effect on the formation energy.", "The hull is built from a list of measured and predicted phases of these elements, in the same method. Most of those were relaxed by a learned potential and then loosely by DFT, which in a few left the potential's cell as it was.", "The gap in r²SCAN+rVV10 is typically 20 to 30% too narrow, by our tests."], "values": {"formation_energy_eV_per_atom": -0.493, "energy_above_hull_meV_per_atom": 49, "cohesive_energy_eV_per_atom": 2.93, "band_gap_eV": 1.45, "gap_is_direct": false, "least_direct_gap_eV": 1.48, "density_g_per_cm3": 6.28, "volume_Å3_per_atom": 26.35, "magnetic_order": "none", "formation_energy_with_spin_orbit_eV_per_atom": -0.475, "band_gap_with_spin_orbit_eV": 1.36, "least_direct_gap_with_spin_orbit_eV": 1.45, "dimensions_of_bonding": 2, "is_polar": false, "nearest_neighbours_Å": {"Ga–Ga": 2.42, "Ga–Se": 2.45, "Hg–Hg": 3.74}, "neighbours": {"Hg": "6 Hg at 3.74 Å", "Ga": "1 Ga at 2.42 Å and 3 Se at 2.45 Å [GaSe₃, with angles of 99°]", "Se": "3 Ga at 2.45 Å"}, "lowest_mixture_of_other_formulas": [{"formula": "GaSe", "space_group": "R3m", "share_of_atoms": 0.8, "formation_energy_eV_per_atom": -0.676, "structure_is_from": "the Materials Project"}, {"formula": "Hg", "share_of_atoms": 0.2}], "energy_above_that_mixture_meV_per_atom": 49}, "structure": {"cell": {"a": 3.74, "c": 32.624}, "sites": [["Hg", "3a", 0, 0, 0], ["Ga", "6c", 0, 0, 0.4628], ["Se", "6c", 0, 0, 0.2396]], "relaxed_in": "r²SCAN+rVV10", "before_relaxation": {"source": "a calculated one from the Alexandria database", "space_group": "C2/m", "cell": {"a": 6.608, "b": 3.815, "c": 12.047, "beta": 101.32}, "sites": [["Hg", "2a", 0, 0, 0], ["Ga", "4i", 0.4625, 0, 0.3958], ["Se", "4i", 0.2396, 0, 0.7034]]}}, "notes_on_the_results": {"notes": ["The crystal's relaxation began in space group C2/m with 5 atoms in the primitive cell, and ended within 0.03 Å of the higher symmetry of space group R-3m.", "Through its 3 Se, Ga shares corners with 6 Ga (Ga–Se–Ga 99°). That count leaves out Hg.", "The strongest bonds, judged by their lengths, form layers and single Hg atoms, and the shortest contact between those is Hg–Hg at 3.74 Å. That joins two of one kind of part, and not parts of different kinds.", "The formation energy is relative to solid Hg, α-Ga and trigonal Se.", "No other structure of this formula was found to lie lower.", "No moments survive from a start with parallel spins.", "The band gap is indirect, from Γ to the zone-boundary point k = (0, 0.5, 1). The least direct gap lies at Γ. Here k is in the reciprocal axes of the conventional cell."]}, "run_times": {"relaxation_and_ground_state": ["The learned potential PET-MAD, first guess at the structure, which DFT may not use (5 atoms): 15 s on 4 vCPUs (AMD EPYC).", "Our DFT code, r²SCAN+rVV10 single point, 2 runs (5 atoms): 5 s (48 k-points) and 20 s (72 k-points, spin-polarised) on 4 vCPUs (Intel Xeon).", "Our DFT code, r²SCAN+rVV10 relaxation, 2 runs (5 atoms): 12 s (72 k-points, 8 steps) and 30 s (300 k-points, 6 steps) on 4 vCPUs.", "Our DFT code, r²SCAN+rVV10 single point with band energies, 2 runs (5 atoms, 72 k-points): 5 s (bands at 26 k-points) and 10 s (bands at 146 k-points) on 4 vCPUs (Intel Xeon 6975P-C).", "Our DFT code, r²SCAN+rVV10+SOC single point with band energies (5 atoms, 48 k-points, bands at 10 k-points): 12 s on 4 vCPUs (Intel Xeon Platinum 8488C).", "Together these used 7.3 vCPU-minutes."]}}